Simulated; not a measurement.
{"formula": "PbCoHBP2O9", "space_group": "P-1", "property": "effective masses", "method": {"name": "r²SCAN+U without spin–orbit coupling or phonons, as the bare bands' conductivity masses, averaged over each edge's carriers at 300 K", "program": "The DFT code and BoltzTraP2 26.3.1"}, "notes": ["A carrier's mass is the harmonic mean over directions.", "The distance to the next band is the least at one k-point, among the states within 0.1 eV of the edge.", "Spin–orbit coupling on its heavy atoms can change the masses markedly.", "The moments are held in their order, which a real crystal may have lost at 300 K. Another order, even of nearly the same energy, can halve or double a heavy mass.", "Values are capped at 50 mₑ. A heavier mass is only rough, and the interpolation's noise can make it far too light.", "These masses can depend strongly on the U, and with the same U two codes differed by a quarter in one of our tests. Real carriers in such a crystal may hop as small polarons, which are left out.", "Coordinates of k are in the reciprocal axes of the conventional cell.", "The remaining notes are on the crystal's structure and ground state.", "In our tests on oxides, the gap in r²SCAN with a U missed measured ones by 0.5 eV on average, and was about as often too wide as too narrow.", "r²SCAN+U can choose the wrong magnetic order, or give one to a crystal that really has none."], "caution": "Some of these results are doubtful; see the notes after them.", "values": {"electron_mass_mₑ": "over 50", "electron_masses_by_direction_mₑ": {"at 23° from [101]": "over 50", "at 4° from [10−1]": "over 50", "along b": "over 50"}, "electron_density_of_states_mass_mₑ": 30, "effective_density_of_conduction_states_at_300_K_per_cm3": 4.2e+21, "conduction_bottom_at": "zone-boundary point k = (0.5, 0.5, 0)", "distance_to_the_next_conduction_band_of_its_spin_eV": 0.69, "hole_mass_mₑ": 10, "hole_masses_by_direction_mₑ": {"at 6° from a": 4.5, "at 6° from the normal to the ac plane": 15, "normal to the ab plane": "over 50"}, "hole_density_of_states_mass_mₑ": 8.9, "effective_density_of_valence_states_at_300_K_per_cm3": 6.7e+20, "valence_top_at": "zone-boundary point k = (0.5, 0, 0)", "distance_to_the_next_valence_band_of_its_spin_eV": 0.1}, "structure": {"cell": {"a": 5.222, "b": 7.888, "c": 8.401, "alpha": 89.96, "beta": 79.36, "gamma": 87.75}, "sites": [["Pb", "2i", 0.2312, 0.3047, 0.0808], ["Co", "2i", 0.2311, 0.8016, 0.1977], ["H", "2i", 0.0227, 0.8332, 0.5006], ["B", "2i", 0.3749, 0.7457, 0.5452], ["P", "2i", 0.2723, 0.9352, 0.8191], ["P", "2i", 0.3066, 0.4306, 0.7044], ["O", "2i", 0.0115, 0.0302, 0.1998], ["O", "2i", 0.0595, 0.3734, 0.8144], ["O", "2i", 0.1994, 0.815, 0.4429], ["O", "2i", 0.2346, 0.6082, 0.6424], ["O", "2i", 0.2783, 0.7898, 0.942], ["O", "2i", 0.377, 0.3117, 0.554], ["O", "2i", 0.4003, 0.093, 0.8659], ["O", "2i", 0.444, 0.8716, 0.656], ["O", "2i", 0.4709, 0.5675, 0.2006]], "relaxed_in": "r²SCAN+U (U = 2.3 eV on Co)", "starting_structure": "a calculated one from the Materials Project"}, "ground_state": {"method": "r²SCAN+U", "program": "dft", "energy_above_hull_meV_per_atom": 0, "magnetic_order": "antiferromagnetic"}, "notes_on_the_results": {"notes": ["The conduction band comes within 0.02 eV of its bottom at the zone-boundary point k = (0.5, 0, 0) too.", "Electrons, whose edge lies at the zone-boundary point k = (0.5, 0.5, 0): 190 mₑ at 23° from [101], 410 at 4° from [10−1] and 960 along b, with a harmonic mean of 340. Their band comes within 0.02 eV of that edge at the zone-boundary point k = (0.5, 0, 0), where the gap counts as direct. Their density-of-states mass, with all bands and valleys, is 30.3 mₑ. At the edge's own wavevector, the next band of its spin lies 0.75 eV higher. Among the states within 0.1 eV of the edge, that vertical distance falls to about 0.69 eV.", "Holes, whose edge lies at the zone-boundary point k = (0.5, 0, 0): 4.46 mₑ at 6° from a, 14.6 at 6° from the normal to the ac plane and 520 normal to the ab plane, with a harmonic mean of 10.2. Their density-of-states mass, with all bands and valleys, is 8.94 mₑ. At the edge's own wavevector, the next band of its spin lies 0.19 eV lower. Among the states within 0.1 eV of the edge, that vertical distance falls to about 0.10 eV."], "on_the_method": {"known_error": "We have no test on magnets or on bands as narrow as its electrons' and holes', whose masses depend strongly on the functional and the U, and whose real carriers often hop as small polarons."}}, "run_times": {"this_property": ["r²SCAN+U single point with band energies, 4 runs (30 atoms, 112 k-points, spin-polarised): from 58 s (bands at 82 k-points) to 4.9 min (bands at 320 k-points) on 16 vCPUs, summing to 11 min.", "BoltzTraP2, band interpolation and Boltzmann transport (30 atoms, 8 bands, 334 irreducible k-points): 6 s on 4 vCPUs (AMD EPYC).", "Together these used 3.0 vCPU-hours."]}}